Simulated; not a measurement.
{"formula": "Mg3Pt3In2", "space_group": "P6_3/mcm", "property": "plasma frequency and Fermi velocity", "method": {"name": "r²SCAN", "program": "The DFT code and BoltzTraP2 26.3.1", "known_error": "In our tests on 28 metals, its plasma frequencies missed the measured ones by 13% in the median and were mostly too high, most of all in the magnets Fe and FeSn, at 1.7 and 2.6 times the measured."}, "notes": ["BoltzTraP2 interpolated the bands from 2592 irreducible k-points. The sums over the Fermi surface are at 300 K, without spin–orbit coupling. The plasma frequency is Drude's, unscreened. All electrons are taken to have one mean free path λ, which isn't calculated. Correlations that make electrons heavier are left out."], "values": {"plasma_frequency_eV": 4.7, "rms_fermi_velocity_1e5_m_per_s": 6.69, "resistivity_times_mean_free_path_1e-16_ohm_m2": 16.7, "lowest_plasma_frequency_eV": 4.67, "highest_plasma_frequency_eV": 4.76, "resistivity_times_mean_free_path_along_best_axis_1e-16_ohm_m2": 16.6, "resistivity_times_mean_free_path_along_worst_axis_1e-16_ohm_m2": 16.8}, "structure": {"cell": {"a": 7.859, "c": 5.62}, "sites": [["Mg", "6g", 0.2572, 0, 0.25], ["Pt", "6g", 0.6155, 0, 0.25], ["In", "4d", "1/3", "2/3", 0]], "relaxed_in": "r²SCAN", "starting_structure": "a calculated one from the Alexandria database"}, "ground_state": {"method": "r²SCAN", "program": "dft", "energy_above_hull_meV_per_atom": 121, "magnetic_order": "none"}, "notes_on_the_results": {"notes": ["The plasma frequency is 4.67 eV in the ab plane and 4.76 along c, with a root mean square of 4.70. On their own k-mesh, these sums have 0.35 states per eV and atom at the Fermi level.", "The resistivity times λ is 16.6 × 10⁻¹⁶ Ω m² in the ab plane and 16.8 along c, with a harmonic mean of 16.7."]}, "run_times": {"this_property": ["r²SCAN single point with band energies, 13 runs (16 atoms, 175 k-points): from 11 s (bands at 35 k-points) to 2.1 min (bands at 952 k-points) on 16 vCPUs, summing to 10 min.", "BoltzTraP2, band interpolation and Boltzmann transport, 6 runs (16 atoms): from 6 s (8 bands, 35 irreducible k-points) to 72 s (8 bands, 2,592 irreducible k-points) on 4 vCPUs (AMD EPYC), summing to 1.9 min.", "Together these used 2.9 vCPU-hours."]}}